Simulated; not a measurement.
{"formula": "W4SiB", "space_group": "P4/mcc", "property": "Bader charges", "method": {"name": "r²SCAN, with Bader's analysis of the density", "program": "our DFT code", "known_error": "In our tests on over 100 crystals, our DFT code's and VASP's mean charges of an element differed by 0.01 e in the median, and by about 0.3 e at most, in perchlorates, where our DFT code's match a calculation with all the electrons."}, "notes": ["A Bader charge is not an oxidation state: in a salt it's usually smaller, and in an alloy it also counts how the atoms share the space.", "Our own script averages the atoms' charges, and gives any maximum of the density on a bond between two like atoms of a non-metal or metalloid to those atoms.", "Electrons between the atoms, as in an electride, count as an atom's unless the density has a maximum there.", "The values leave out spin–orbit coupling."], "structure": {"cell": {"a": 5.75, "c": 4.835}, "sites": [["W", "8m", 0.1782, 0.3464, 0], ["Si", "2a", 0, 0, 0.25], ["B", "2c", 0.5, 0.5, 0.25]], "relaxed_in": "r²SCAN", "starting_structure": "a calculated one from the Alexandria database"}, "values": {"mean_charges_e": {"W": 0.43, "Si": -0.66, "B": -1.06}, "mean_basin_volumes_Å3": {"W": 14.6, "Si": 12.4, "B": 9.1}}, "ground_state": {"method": "r²SCAN", "program": "our DFT code", "energy_above_hull_meV_per_atom": 40, "magnetic_order": "none"}, "run_times": {"this_property": ["Our DFT code, r²SCAN single point with Bader charges (12 atoms, 504 k-points): 45 s on 4 vCPUs (AMD EPYC)."]}}